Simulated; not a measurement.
{"formula": "Ag2Cd3P10", "space_group": "R3m", "property": "point defect", "of": {"defect": "Se on P's site", "site": ["P", "9b", 0.1773, 0.8227, 0.2408]}, "method": {"name": "HSE06 supercell at one k-point, with the atoms held where r²SCAN left them after a search in PBEsol, and corrected for its size", "program": "VASP 6.6.1, with our DFT code for the band gap and the permittivities, and pydefect 0.10.1 for the correction"}, "notes": ["Only the nearest neighbours are listed, so longer bonds may be left out.", "The remaining notes are on the crystal's structure and ground state.", "The gap in r²SCAN is typically 20 to 30% too narrow, by our tests."], "structure": {"cell": {"a": 7.642, "c": 18.471}, "sites": [["Ag", "3a", 0, 0, 0], ["Ag", "3a", 0, 0, 0.4004], ["Cd", "9b", 0.1288, 0.8712, 0.8713], ["P", "3a", 0, 0, 0.5343], ["P", "9b", 0.1598, 0.8402, 0.7293], ["P", "9b", 0.1773, 0.8227, 0.2408], ["P", "9b", 0.1782, 0.8218, 0.3592]], "relaxed_in": "r²SCAN", "starting_structure": "a guess, made by putting other elements into another crystal's structure, and relaxing or resizing it with learned potentials"}, "values": {"host_band_gap_eV": 1.53, "stable_charges": [1, -1], "further_charges_may_be_stable": true, "transition_levels": [{"charges": "+1/-1", "above_valence_band_eV": 1.34, "below_conduction_band_eV": 0.19}]}, "ground_state": {"method": "r²SCAN", "program": "our DFT code", "energy_above_hull_meV_per_atom": 0, "magnetic_order": "none"}, "notes_on_the_results": {"notes": ["Charges from +1 to −1 were calculated, in a supercell of 60 atoms whose images lie 10.8 Å apart. There, at one mean-value k-point, away from Γ, VASP relaxed 14 defect structures with PBEsol, and then, with r²SCAN, the best at each charge that the defect held. A relaxation stops, often at its first step in the second functional, once it is predicted to gain under 4 meV more in the first or 8 meV in the second, and that gain is counted. One that runs out of steps may have up to 50 meV left. The size correction (after Kumagai and Oba) uses a static permittivity of 12.7 to 12.9 by axis. Of three sites it is on the one that is lowest at a charge of +1, by 0.72 and 0.82 eV in PBEsol. Its other charges were started only there, and on another site its levels may differ. Of the four sites that P has, only three were calculated.", "VASP then ran HSE06 on three of the defect's structures and on the perfect cell, with the atoms held. Those are the states that were stable in r²SCAN or might become so, and the hybrid hasn't tested any other charge. The valence-band top is the perfect cell's highest level, moved by r²SCAN's step from its k-point to the true top, and the gap of 1.5 eV is HSE06's by our DFT code.", "As the Fermi level rises through the gap, the defect's charge goes from +1 to −1. (+1/−1) lies 1.34 eV above the valence-band top and 0.19 eV below the conduction-band bottom. It takes more than one electron at once, but there the charge 0 lies 0.02 eV higher, so near that a negative U isn't shown.", "Counting from the valence-band top, the study from r²SCAN's energies, in the same gap, has (+1/0) at 1.23 eV; (0/−1) at 1.32 eV.", "At a charge of +1, it has 2 P at 2.32 Å, where P had 2 P at 2.19 Å and 2 Cd at 2.63 Å (of which 2 Cd are now 2.83 Å away). At a charge of −1, it has 1 P at 2.25 Å and 2 Cd at 2.72 Å, where P had 2 P at 2.19 Å and 2 Cd at 2.63 Å (of which 1 P is now 3.15 Å away), and lies 1.0 Å off the site."], "on_the_method": {"known_error": "Twenty donors' levels were 0.13 eV from measured ones on average, but the eight deeper than 0.1 eV were 0.3 off and the worst 1.2."}}, "run_times": {"this_property": ["Our DFT code, r²SCAN single point (15 atoms, 3×3×3 k-mesh): 4 s on 4 vCPUs (AMD EPYC).", "Our DFT code, HSE06 single point with band energies (15 atoms, 4×4×4 k-mesh, bands at 1 k-point): 99 s on 16 vCPUs (Intel Xeon).", "Our DFT code, r²SCAN single point with band energies (15 atoms, 4×4×4 k-mesh, bands at 4 k-points): 8 s on 4 vCPUs (AMD EPYC).", "Our DFT code, r²SCAN DFPT Γ-point phonons, permittivity and Born charges with their ground state (15 atoms, 4×4×4 k-mesh, further k-points of its own for the field's response): 64 s on 16 vCPUs (Intel Xeon).", "pydefect, finite-size charge corrections, 15 runs: 2 to 3 s each on 4 vCPUs, summing to 31 s.", "Its runs, timed or not, include those on the perfect crystal, and the semilocal search for the defect's structures."]}}